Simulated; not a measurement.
{"formula": "NaTi2O2(AsO4)", "space_group": "C2/c", "property": "band gap", "method": {"name": "HSE06, without phonons or spin–orbit coupling, but for the values that name the coupling", "program": "dft"}, "notes": ["HSE06's band edges were sought on its k-mesh, at points where the ground state's bands lie at or near their edges, and where its own levels pointed to a narrower gap. So a place that symmetry doesn't fix is usually taken from those bands, and is only rough.", "Coordinates of k are in the reciprocal axes of the conventional cell."], "values": {"band_gap_eV": 4.27, "gap_type": "indirect", "valence_top_at": "zone-boundary point k = (1, 0, 0)", "conduction_bottom_at": "near k = (0.62, 0, −0.2)", "least_direct_gap_eV": 4.4, "least_direct_gap_at": "near k = (0.96, 0, −0.14)", "band_gap_with_spin_orbit_eV": 4.26}, "structure": {"cell": {"a": 10.814, "b": 9.147, "c": 5.95, "beta": 108.23}, "sites": [["Na", "4e", 0, 0.1008, 0.25], ["Ti", "8f", 0.2191, 0.4027, 0.2238], ["As", "4e", 0, 0.7408, 0.25], ["O", "8f", 0.1002, 0.1273, 0.6674], ["O", "8f", 0.1283, 0.2473, 0.0968], ["O", "8f", 0.1802, 0.4605, 0.49]], "relaxed_in": "r²SCAN", "starting_structure": "a calculated one from the Alexandria database"}, "ground_state": {"method": "r²SCAN", "program": "dft", "energy_above_hull_meV_per_atom": 72, "band_gap_eV": 3.28, "magnetic_order": "none"}, "notes_on_the_results": {"notes": ["The gap with spin–orbit coupling is HSE06's, less the 0.01 eV that the coupling takes from the gap in r²SCAN on this structure."], "on_the_method": {"known_error": "In our tests on 35 oxides of early transition metals to which it gave over 4 eV, HSE06's gap was always wider than the measured one, mostly an edge of absorption, by 1.0 eV on average."}}, "run_times": {"this_property": ["HSE06 single point with band energies (20 atoms, 24 k-points, bands at 6 k-points): 41 s on 16 vCPUs (Intel Xeon).", "r²SCAN+SOC single point with band energies (20 atoms, 36 k-points, with a search for the band edges over many further k-points): 16 s on 16 vCPUs (Intel Xeon).", "Together these used 15 vCPU-minutes.", "Of these, the runs added for a study of the band edges with spin–orbit coupling (methods run: r²SCAN+SOC) used 4.3 vCPU-minutes.", "A calculation may also rest on runs that weren't added for it."]}}